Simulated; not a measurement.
{"material": "Cu₃Au(111) on TiSi₂(001) (C49 structure)", "family": "metal films on silicides and a germanide", "design": {"metal": "Cu3Au(111)", "substrate": "C49-TiSi2(001)"}, "interface": "Cu₃Au(111) on TiSi₂(001) (C49 structure)", "metal_structure": "L1₂", "model": "A clean film on a clean face, at 0 K. It is strained to a common cell with at least six of its atoms to a layer, and never to a smaller one or a multiple of that, even where the two lattices match, so it usually meets the face at many different sites. The work of adhesion is the work to part them, or twice the metal's surface energy if that is less. The contact angle follows from it by the Young–Dupré equation.", "method": "r²SCAN+rVV10 with PAW at 450 eV, in the DFT code. The learned potential PET-MAD searched for the face's reconstruction and the film's placing, and DFT relaxed the lowest that it found, with the ceramic's lower half held and the film's outer layers rigid. There is no dipole correction. Each material's crystal and surface energy, and an insulator's band edges, were calculated once beforehand, and aren't among this design's timed runs.", "check_against_measurements": {"summary": "No measurement of wetting was found for these crystals, so the values are unchecked. On insulating oxides and halides, the same method's changes were 0.73 J/m² off, against 0.84 for predicting none.", "properties": {}}, "warnings": ["The film is perfectly ordered, and none of its elements is let gather at a face. Its contact angle is only formal."], "work_of_adhesion_J_per_m2": 2.84, "work_to_part_J_per_m2": 2.84, "work_to_part_before_sides_relax_J_per_m2": 3.34, "work_to_part_by_PET_MAD_J_per_m2": 2.46, "given_back_as_sides_relax_J_per_m2": {"film": 0.39, "ceramic": 0.11}, "contact_angle_degrees": 42, "metal_surface_energy_J_per_m2": 1.63, "ceramic_surface_energy_mean_of_both_faces_J_per_m2": 1.88, "first_layer_above_highest_ceramic_atom_angstrom": 1.96, "first_layer_to_nearest_ceramic_atom": {"Au–Ti": {"least_angstrom": 2.56, "mean_angstrom": 3.22, "film_atoms": 4, "film_atoms_near_the_least": 1, "near_means_within_angstrom": 0.35}, "Au–Si": {"least_angstrom": 2.37, "mean_angstrom": 2.73, "film_atoms": 4, "film_atoms_near_the_least": 3, "near_means_within_angstrom": 0.35}, "Cu–Ti": {"least_angstrom": 2.57, "mean_angstrom": 2.98, "film_atoms": 12, "film_atoms_near_the_least": 5, "near_means_within_angstrom": 0.35}, "Cu–Si": {"least_angstrom": 2.28, "mean_angstrom": 2.49, "film_atoms": 12, "film_atoms_near_the_least": 11, "near_means_within_angstrom": 0.35}}, "in_the_top_angstrom_of_a_cell_of_the_bare_face": "2 Si and 1 Ti", "area_angstrom2": 94.9, "film_principal_strains": [0.0549, -0.06], "angle_as_laid_between_film_shortest_in_plane_bond_and_face_shortest_repeat_degrees": 19.2, "k_mesh": [3, 3, 1], "crystals": ["TiSi₂ is indexed in Cmcm, with a = 3.521 Å, b = 13.469 Å, c = 3.562 Å, as DFT relaxed it. It started from the Materials Project's entry mp-1077503, which PET-MAD relaxed first.", "Cu₃Au is indexed in Pm-3m, with a = 3.716 Å, as DFT relaxed it. It started from the Crystallography Open Database's entry 9013496, which PET-MAD relaxed first."], "structure_relaxed_by_PET_MAD": {"cell_angstrom": [[-7.852, -3.407, 0.0], [4.289, -10.221, 0.0], [0.0, 0.0, 28.691]], "elements": ["Ti", "Ti", "Ti", "Ti", "Si", "Si", "Si", "Si", "Si", "Si", "Si", "Si", "Ti", "Ti", "Ti", "Ti", "Si", "Si", "Si", "Si", "Si", "Si", "Si", "Si", "Ti", "Ti", "Ti", "Ti", "Si", "Si", "Si", "Si", "Si", "Si", "Si", "Si", "Ti", "Ti", "Ti", "Ti", "Si", "Si", "Si", "Si", "Si", "Si", "Si", "Si", "Ti", "Ti", "Ti", "Ti", "Si", "Si", "Si", "Si", "Si", "Si", "Si", "Si", "Ti", "Ti", "Ti", "Ti", "Si", "Si", "Si", "Si", "Si", "Si", "Si", "Si", "Cu", "Cu", "Cu", "Cu", "Cu", "Cu", "Cu", "Cu", "Cu", "Cu", "Cu", "Cu", "Au", "Au", "Au", "Au", "Cu", "Cu", "Cu", "Cu", "Cu", "Cu", "Cu", "Cu", "Cu", "Cu", "Cu", "Cu", "Au", "Au", "Au", "Au", "Cu", "Cu", "Cu", "Cu", "Cu", "Cu", "Cu", "Cu", "Cu", "Cu", "Cu", "Cu", "Au", "Au", "Au", "Au", "Cu", "Cu", "Cu", "Cu", "Cu", "Cu", "Cu", "Cu", "Cu", "Cu", "Cu", "Cu", "Au", "Au", "Au", "Au"], "positions_angstrom": [[-3.992, -9.877, 5.693], [-3.101, -6.47, 5.693], [-2.21, -3.063, 5.693], [2.969, -9.877, 5.693], [-0.735, -5.268, 5.5], [0.155, -1.861, 5.5], [-2.517, -12.082, 5.5], [-1.626, -8.675, 5.5], [-5.485, -7.667, 5.622], [-4.594, -4.26, 5.622], [0.585, -11.074, 5.622], [1.476, -7.667, 5.622], [0.416, -3.749, 7.372], [-6.545, -3.749, 7.372], [-1.366, -10.563, 7.372], [-0.475, -7.156, 7.372], [-2.975, -8.322, 7.392], [-2.084, -4.915, 7.392], [-1.193, -1.508, 7.392], [-3.866, -11.729, 7.392], [1.913, -5.961, 7.321], [-5.048, -5.961, 7.321], [-4.157, -2.554, 7.321], [1.022, -9.368, 7.321], [-4.014, -9.87, 9.174], [-3.123, -6.463, 9.174], [-2.233, -3.056, 9.174], [2.947, -9.87, 9.174], [-0.573, -5.31, 9.174], [0.318, -1.903, 9.174], [-2.354, -12.124, 9.174], [-1.464, -8.717, 9.174], [-5.489, -7.664, 9.174], [-4.599, -4.257, 9.174], [0.581, -11.071, 9.174], [1.472, -7.664, 9.174], [0.446, -3.759, 10.931], [-6.502, -3.754, 10.939], [-1.33, -10.575, 10.924], [-0.44, -7.164, 10.945], [-3.011, -8.338, 10.936], [-2.112, -4.893, 10.934], [-1.234, -1.507, 10.932], [-3.89, -11.711, 10.937], [1.932, -5.963, 10.955], [-5.043, -5.959, 10.925], [-4.13, -2.555, 10.951], [1.03, -9.355, 10.929], [-4.004, -9.901, 12.713], [-3.119, -6.471, 12.624], [-2.205, -3.062, 12.709], [2.95, -9.863, 12.641], [-0.631, -5.3, 12.745], [0.277, -1.879, 12.723], [-2.375, -12.11, 12.731], [-1.481, -8.733, 12.724], [-5.485, -7.642, 12.74], [-4.584, -4.274, 12.754], [0.581, -11.031, 12.731], [1.472, -7.671, 12.786], [0.453, -3.727, 14.422], [-6.5, -3.763, 14.412], [-1.34, -10.566, 14.492], [-0.479, -7.172, 14.424], [-3.017, -8.22, 14.47], [-2.135, -5.138, 14.635], [-1.171, -1.332, 14.572], [-3.839, -11.96, 14.62], [1.922, -5.901, 14.478], [-4.911, -5.973, 14.565], [-4.099, -2.513, 14.394], [1.106, -9.408, 14.561], [-5.997, -5.158, 16.637], [1.085, -10.954, 16.441], [-4.004, -9.945, 15.764], [-1.108, -5.829, 16.641], [-5.125, -7.598, 16.342], [-2.157, -3.102, 15.753], [-2.857, -12.603, 16.655], [-0.014, -8.563, 16.602], [-3.556, -5.38, 16.654], [-0.675, -1.18, 16.801], [-1.674, -10.53, 17.087], [1.292, -6.306, 16.714], [0.192, -3.684, 16.996], [-4.66, -2.872, 16.71], [2.524, -8.698, 16.729], [-2.496, -8.007, 16.782], [-0.582, -2.532, 19.043], [-1.21, -12.034, 18.98], [1.594, -7.699, 18.932], [-3.423, -6.806, 18.89], [0.526, -5.208, 18.967], [-4.489, -4.31, 18.879], [2.66, -10.202, 18.887], [-2.351, -9.272, 19.058], [1.933, -3.059, 18.874], [-3.018, -2.15, 18.698], [4.129, -8.051, 18.792], [-0.894, -7.257, 18.777], [-1.994, -4.662, 18.816], [0.871, -0.458, 18.826], [0.161, -9.859, 18.859], [3.029, -5.566, 18.658], [1.893, -4.516, 21.045], [-3.105, -3.665, 21.045], [4.037, -9.627, 21.045], [-0.96, -8.775, 21.045], [0.821, -1.961, 21.045], [0.112, -11.33, 21.045], [2.965, -7.072, 21.045], [-2.033, -6.22, 21.045], [-0.606, -4.09, 21.045], [-5.604, -3.239, 21.045], [1.538, -9.201, 21.045], [-3.46, -8.349, 21.045], [-4.532, -5.794, 21.046], [-1.678, -1.535, 21.046], [-2.387, -10.904, 21.046], [0.466, -6.646, 21.046], [-5.722, -4.8, 23.191], [1.42, -10.762, 23.191], [-3.578, -9.911, 23.191], [-0.724, -5.652, 23.191], [-4.65, -7.355, 23.191], [-1.796, -3.097, 23.191], [-2.506, -12.466, 23.191], [0.348, -8.207, 23.191], [-3.223, -5.226, 23.191], [-0.369, -0.968, 23.191], [-1.079, -10.336, 23.191], [1.775, -6.078, 23.191], [0.703, -3.523, 23.191], [-4.295, -2.671, 23.191], [2.847, -8.633, 23.191], [-2.151, -7.781, 23.191]]}, "structure_relaxed_by_DFT": {"cell_angstrom": [[-7.852, -3.407, 0.0], [4.289, -10.221, 0.0], [0.0, 0.0, 28.691]], "elements": ["Ti", "Ti", "Ti", "Ti", "Si", "Si", "Si", "Si", "Si", "Si", "Si", "Si", "Ti", "Ti", "Ti", "Ti", "Si", "Si", "Si", "Si", "Si", "Si", "Si", "Si", "Ti", "Ti", "Ti", "Ti", "Si", "Si", "Si", "Si", "Si", "Si", "Si", "Si", "Ti", "Ti", "Ti", "Ti", "Si", "Si", "Si", "Si", "Si", "Si", "Si", "Si", "Ti", "Ti", "Ti", "Ti", "Si", "Si", "Si", "Si", "Si", "Si", "Si", "Si", "Ti", "Ti", "Ti", "Ti", "Si", "Si", "Si", "Si", "Si", "Si", "Si", "Si", "Cu", "Cu", "Cu", "Cu", "Cu", "Cu", "Cu", "Cu", "Cu", "Cu", "Cu", "Cu", "Au", "Au", "Au", "Au", "Cu", "Cu", "Cu", "Cu", "Cu", "Cu", "Cu", "Cu", "Cu", "Cu", "Cu", "Cu", "Au", "Au", "Au", "Au", "Cu", "Cu", "Cu", "Cu", "Cu", "Cu", "Cu", "Cu", "Cu", "Cu", "Cu", "Cu", "Au", "Au", "Au", "Au", "Cu", "Cu", "Cu", "Cu", "Cu", "Cu", "Cu", "Cu", "Cu", "Cu", "Cu", "Cu", "Au", "Au", "Au", "Au"], "positions_angstrom": [[-3.992, -9.877, 5.693], [-3.101, -6.47, 5.693], [-2.21, -3.063, 5.693], [2.969, -9.877, 5.693], [-0.735, -5.268, 5.5], [0.155, -1.861, 5.5], [-2.517, -12.082, 5.5], [-1.626, -8.675, 5.5], [-5.485, -7.667, 5.622], [-4.594, -4.26, 5.622], [0.585, -11.074, 5.622], [1.476, -7.667, 5.622], [0.416, -3.749, 7.372], [-6.545, -3.749, 7.372], [-1.366, -10.563, 7.372], [-0.475, -7.156, 7.372], [-2.975, -8.322, 7.392], [-2.084, -4.915, 7.392], [-1.193, -1.508, 7.392], [-3.866, -11.729, 7.392], [1.913, -5.961, 7.321], [-5.048, -5.961, 7.321], [-4.157, -2.554, 7.321], [1.022, -9.368, 7.321], [-4.014, -9.87, 9.174], [-3.123, -6.463, 9.174], [-2.233, -3.056, 9.174], [2.947, -9.87, 9.174], [-0.573, -5.31, 9.174], [0.318, -1.903, 9.174], [-2.354, -12.124, 9.174], [-1.464, -8.717, 9.174], [-5.489, -7.664, 9.174], [-4.599, -4.257, 9.174], [0.581, -11.071, 9.174], [1.472, -7.664, 9.174], [0.439, -3.752, 10.958], [-6.518, -3.754, 10.969], [-1.34, -10.566, 10.954], [-0.451, -7.164, 10.976], [-2.987, -8.334, 10.951], [-2.097, -4.898, 10.941], [-1.214, -1.509, 10.945], [-3.87, -11.718, 10.948], [1.938, -5.967, 10.968], [-5.038, -5.96, 10.943], [-4.13, -2.557, 10.966], [1.038, -9.356, 10.947], [-3.992, -9.896, 12.745], [-3.113, -6.459, 12.668], [-2.203, -3.066, 12.744], [2.957, -9.865, 12.679], [-0.628, -5.292, 12.759], [0.264, -1.888, 12.751], [-2.365, -12.108, 12.751], [-1.498, -8.73, 12.764], [-5.479, -7.644, 12.768], [-4.589, -4.274, 12.79], [0.583, -11.031, 12.766], [1.484, -7.672, 12.818], [0.45, -3.736, 14.43], [-6.522, -3.759, 14.442], [-1.347, -10.568, 14.514], [-0.47, -7.16, 14.446], [-3.056, -8.206, 14.492], [-2.106, -5.099, 14.633], [-1.204, -1.347, 14.568], [-3.818, -11.906, 14.616], [1.919, -5.901, 14.491], [-4.95, -5.975, 14.586], [-4.116, -2.502, 14.412], [1.09, -9.4, 14.577], [-5.989, -5.167, 16.658], [1.082, -10.953, 16.503], [-4.02, -9.928, 15.811], [-1.109, -5.847, 16.653], [-5.089, -7.574, 16.426], [-2.168, -3.088, 15.786], [-2.848, -12.579, 16.659], [-0.006, -8.567, 16.605], [-3.551, -5.373, 16.644], [-0.65, -1.178, 16.778], [-1.642, -10.534, 17.069], [1.293, -6.308, 16.719], [0.195, -3.703, 16.98], [-4.66, -2.88, 16.722], [2.526, -8.688, 16.704], [-2.466, -8.033, 16.782], [-0.583, -2.537, 19.011], [-1.225, -12.034, 18.958], [1.598, -7.722, 18.918], [-3.423, -6.819, 18.852], [0.522, -5.21, 18.95], [-4.49, -4.318, 18.877], [2.664, -10.213, 18.844], [-2.349, -9.292, 19.031], [1.925, -3.071, 18.872], [-3.024, -2.164, 18.722], [4.114, -8.068, 18.808], [-0.887, -7.266, 18.775], [-1.998, -4.662, 18.805], [0.875, -0.466, 18.794], [0.161, -9.872, 18.851], [3.031, -5.59, 18.668], [1.897, -4.521, 21.002], [-3.101, -3.669, 21.002], [4.042, -9.631, 21.002], [-0.956, -8.78, 21.002], [0.825, -1.966, 21.002], [0.116, -11.335, 21.002], [2.969, -7.076, 21.002], [-2.029, -6.224, 21.002], [-0.602, -4.095, 21.002], [-5.6, -3.243, 21.002], [1.542, -9.206, 21.002], [-3.456, -8.354, 21.002], [-4.528, -5.798, 21.002], [-1.674, -1.54, 21.002], [-2.383, -10.909, 21.002], [0.47, -6.65, 21.002], [-5.718, -4.805, 23.147], [1.424, -10.767, 23.147], [-3.574, -9.915, 23.147], [-0.72, -5.657, 23.147], [-4.646, -7.36, 23.147], [-1.792, -3.101, 23.147], [-2.502, -12.47, 23.147], [0.352, -8.212, 23.147], [-3.219, -5.231, 23.147], [-0.365, -0.972, 23.147], [-1.075, -10.341, 23.147], [1.779, -6.082, 23.147], [0.707, -3.527, 23.147], [-4.291, -2.676, 23.147], [2.851, -8.638, 23.147], [-2.147, -7.786, 23.147]]}, "run_times": ["search of a film's placings with PET-MAD (136 atoms): 114 s on 16 vCPUs (AMD EPYC).", "r²SCAN+rVV10 relaxation of a slab, 5 runs (64 to 136 atoms): 40 to 1,000 s each on 16 vCPUs (AMD EPYC)."]}